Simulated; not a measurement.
{"formula": "C4H6N6O", "space_group": "Cc", "property": "electric field gradients and quadrupole couplings", "method": {"name": "r²SCAN+rVV10", "program": "dft", "known_error": "In our tests on 74 crystals, 83 quadrupole couplings of various elements lay typically 10% from the measured ones, and within 25% four times in five, though small ones can be far off."}, "notes": ["The gradients are for atoms at rest. Vzz is the tensor's principal value of largest size. A coupling is the size of eQVzz/h, for the isotope's tabulated quadrupole moment Q (Stone, IAEA, INDC(NDS)-0833, 2021). A site's number counts its element's sites in the structure's order.", "Our tests had no ²H, and no ¹⁴N in a molecule. Where water or a CH₃, NH₃ or NH₄ group turns, a measured coupling is an average, and can be far smaller.", "The remaining notes are on the crystal's structure and ground state.", "In a crystal of molecules, the gap in r²SCAN+rVV10 was typically 35 to 45% narrower than by G₀W₀ in our tests."], "caution": "Some of these results are doubtful; see the notes after them.", "values": {"sites": {"C1": {"Vzz_1e21_V_per_m2": -2.63, "asymmetry": 0.45}, "C2": {"Vzz_1e21_V_per_m2": -2.87, "asymmetry": 0.05}, "C3": {"Vzz_1e21_V_per_m2": -3.0, "asymmetry": 0.0}, "C4": {"Vzz_1e21_V_per_m2": 1.14, "asymmetry": 0.85}, "H1": {"Vzz_1e21_V_per_m2": 2.62, "asymmetry": 0.08, "isotope": "2H", "quadrupole_coupling_size_MHz": 0.181, "highest_NQR_line_MHz": 0.14}, "H2": {"Vzz_1e21_V_per_m2": 2.16, "asymmetry": 0.23, "isotope": "2H", "quadrupole_coupling_size_MHz": 0.149, "highest_NQR_line_MHz": 0.121}, "H3": {"Vzz_1e21_V_per_m2": 2.69, "asymmetry": 0.09, "isotope": "2H", "quadrupole_coupling_size_MHz": 0.186, "highest_NQR_line_MHz": 0.144}, "H4": {"Vzz_1e21_V_per_m2": 3.4, "asymmetry": 0.1, "isotope": "2H", "quadrupole_coupling_size_MHz": 0.235, "highest_NQR_line_MHz": 0.182}, "H5": {"Vzz_1e21_V_per_m2": 3.35, "asymmetry": 0.11, "isotope": "2H", "quadrupole_coupling_size_MHz": 0.231, "highest_NQR_line_MHz": 0.18}, "H6": {"Vzz_1e21_V_per_m2": 2.75, "asymmetry": 0.1, "isotope": "2H", "quadrupole_coupling_size_MHz": 0.19, "highest_NQR_line_MHz": 0.147}, "O": {"Vzz_1e21_V_per_m2": -12.7, "asymmetry": 0.87, "isotope": "17O", "quadrupole_coupling_size_MHz": 7.87, "highest_NQR_line_MHz": 2.13}, "N1": {"Vzz_1e21_V_per_m2": 7.92, "asymmetry": 0.97, "Vzz_axis": "at 55° to its shortest bond (to C)", "isotope": "14N", "quadrupole_coupling_size_MHz": 3.92, "highest_NQR_line_MHz": 3.88}, "N2": {"Vzz_1e21_V_per_m2": -7.43, "asymmetry": 0.27, "Vzz_axis": "at 49° to its shortest bond (to C)", "isotope": "14N", "quadrupole_coupling_size_MHz": 3.67, "highest_NQR_line_MHz": 3.0}, "N3": {"Vzz_1e21_V_per_m2": -8.61, "asymmetry": 0.56, "Vzz_axis": "at 40° to its shortest bond (to C)", "isotope": "14N", "quadrupole_coupling_size_MHz": 4.26, "highest_NQR_line_MHz": 3.79}, "N4": {"Vzz_1e21_V_per_m2": -8.54, "asymmetry": 0.57, "Vzz_axis": "at 39° to its shortest bond (to C)", "isotope": "14N", "quadrupole_coupling_size_MHz": 4.22, "highest_NQR_line_MHz": 3.77}, "N5": {"Vzz_1e21_V_per_m2": -5.02, "asymmetry": 0.3, "Vzz_axis": "at 90° to its shortest bond (to C)", "isotope": "14N", "quadrupole_coupling_size_MHz": 2.48, "highest_NQR_line_MHz": 2.05}, "N6": {"Vzz_1e21_V_per_m2": 5.91, "asymmetry": 0.56, "Vzz_axis": "at 75° to the line to its nearest atom, an H", "isotope": "14N", "quadrupole_coupling_size_MHz": 2.92, "highest_NQR_line_MHz": 2.6}}}, "structure": {"cell": {"a": 3.589, "b": 15.996, "c": 10.766, "beta": 92.34}, "sites": [["C", "4a", 0, 0.1081, 0], ["C", "4a", 0.0219, 0.1579, 0.3405], ["C", "4a", 0.0514, 0.1622, 0.5422], ["C", "4a", 0.2387, 0.2183, 0.9387], ["H", "4a", 0.0236, 0.184, 0.6365], ["H", "4a", 0.336, 0.4302, 0.3128], ["H", "4a", 0.3938, 0.442, 0.556], ["H", "4a", 0.4498, 0.0339, 0.6422], ["H", "4a", 0.4366, 0.0237, 0.2622], ["H", "4a", 0.4693, 0.3243, 0.7447], ["O", "4a", 0.1027, 0.4916, 0.2098], ["N", "4a", 0.1213, 0.1823, 0.8341], ["N", "4a", 0.172, 0.1765, 0.0439], ["N", "4a", 0.1977, 0.0908, 0.3799], ["N", "4a", 0.2164, 0.0936, 0.5084], ["N", "4a", 0.4238, 0.295, 0.9397], ["N", "4a", 0.4698, 0.3893, 0.3761]], "relaxed_in": "r²SCAN+rVV10", "starting_structure": "a measured one from the Crystallography Open Database"}, "ground_state": {"method": "r²SCAN+rVV10", "program": "dft", "energy_above_hull_meV_per_atom": 215, "magnetic_order": "none"}, "notes_on_the_results": {"notes": ["By Löwdin's projections, N1's p orbital along the axis of Vzz holds 0.99 electrons, and the two across it 1.41 each on average; N3's p orbital along the axis of Vzz holds 1.52 electrons, and the two across it 1.12 each on average; N4's p orbital along the axis of Vzz holds 1.52 electrons, and the two across it 1.13 each on average. These counts move charge from anions to cations, so they compare only between sites with like neighbours, and to about 0.03 electron. In our tests such counts followed large changes of a gradient, but not always those of about 10%.", "Where the asymmetry is near 1, Vzz's sign and axis say little.", "The remaining notes are on the crystal's structure and ground state.", "Its volume ends 7% smaller and its cell's a ends 7% shorter than in the measured structure from which it began. The calculation leaves out thermal and zero-point expansion."]}, "run_times": {"this_property": ["r²SCAN+rVV10 single point with electric field gradients (34 atoms, 144 k-points): 20 s on 16 vCPUs (Intel Xeon).", "r²SCAN+rVV10 single point (34 atoms, 144 k-points): 26 s on 16 vCPUs (Intel Xeon).", "Together these used 12 vCPU-minutes."]}}